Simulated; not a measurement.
{"formula": "C16H8F6", "space_group": "C2/c", "property": "refractive index and optical absorption", "method": {"name": "r²SCAN+rVV10 by independent particles, moved to HSE06's gap, without excitons, local fields, phonons or spin–orbit coupling", "program": "dft", "known_error": "In our tests on three crystals of molecules or rare-gas atoms the refractive index was 6 to 9% too high, partly because their relaxed cells are denser than the measured ones."}, "notes": ["Local fields, which are strong in a molecule or a molecular ion, would lower the index most along its bonds, and can halve the birefringence.", "The onsets rest on HSE06's gap, which is too narrow in such crystals, and leave out excitons, which lower a real edge and so take back much of that error, or reverse it. In our two tests, that gap lay 0.3 and 0.4 eV above the measured edge of absorption.", "The remaining notes are on the crystal's structure and ground state.", "In a crystal of molecules, the gap in r²SCAN+rVV10 was typically 35 to 45% narrower than by G₀W₀ in our tests."], "values": {"refractive_index_at_long_wavelengths": 1.78, "electronic_permittivity": 3.17, "refractive_index_at_589_nm": 1.84, "refractive_index_at_589_nm_by_polarisation": {"at 44° from a": 1.48, "at 36° from c": 1.97, "along b": 2.02}, "birefringence_at_long_wavelengths": 0.474, "birefringence_at_589_nm": 0.542, "abbe_number": 17, "onset_of_direct_absorption_at_1_per_μm_eV": 4.06, "onset_above_band_gap_eV": 0.0, "onset_of_direct_absorption_at_10_per_μm_eV": 4.19, "direct_absorption_at_589_nm_per_μm": 0, "efficiency_of_an_ideal_solar_cell_0.5_μm_thick_by_direct_absorption_percent": 0.0}, "structure": {"cell": {"a": 11.451, "b": 13.26, "c": 8.108, "beta": 97.29}, "sites": [["C", "4e", 0, 0.1101, 0.25], ["C", "4e", 0, 0.3195, 0.25], ["C", "8f", 0.0639, 0.1625, 0.1436], ["C", "8f", 0.0646, 0.267, 0.1448], ["C", "8f", 0.1508, 0.3736, 0.6737], ["C", "8f", 0.1577, 0.2701, 0.6712], ["C", "8f", 0.2066, 0.4319, 0.5611], ["C", "8f", 0.2213, 0.2204, 0.5567], ["C", "8f", 0.2307, 0.1142, 0.5516], ["H", "8f", 0.1033, 0.411, 0.7635], ["H", "8f", 0.1157, 0.225, 0.7585], ["H", "8f", 0.1873, 0.0696, 0.6381], ["H", "8f", 0.1999, 0.4867, 0.064], ["F", "4e", 0, 0.0097, 0.25], ["F", "4e", 0, 0.4199, 0.25], ["F", "8f", 0.1241, 0.1125, 0.0395], ["F", "8f", 0.1285, 0.3169, 0.0455]], "relaxed_in": "r²SCAN+rVV10", "starting_structure": "a measured one from the Crystallography Open Database"}, "ground_state": {"method": "r²SCAN+rVV10", "program": "dft", "energy_above_hull_meV_per_atom": 319, "magnetic_order": "none"}, "notes_on_the_results": {"notes": ["Every transition is moved up by 0.70 eV, which makes the least direct gap 4.06 eV, as in HSE06. That is also its band gap.", "The transition across r²SCAN+rVV10's least direct gap, at Γ, is weak: its Kane energy 2|p|²/m is 0.60 eV, as a mean over polarisations. The first transition at that point whose mean Kane energy is 1 eV or more lies 0.89 eV higher.", "Some polarisation reaches 1 per μm at 4.06 eV, and at 4.79 eV all of them do, a spread of 0.74 eV. The first polarisation lies at 36° from c and the last at 49° from c, 85° apart. In between, the strongest absorption falls back to 0.60 per μm, at 4.51 eV.", "Up to 11 eV, the mean ε₂, smoothed by 0.1 eV, has 6 peaks, of which the lowest in energy and the most prominent are 2.3 at 4.3 eV, 7.6 at 5.1 eV, 8.7 at 5.9 eV and 1.9 at 7.9 eV.", "The remaining notes are on the crystal's structure and ground state.", "Its volume ends 8% smaller than in the measured structure from which it began. The calculation leaves out thermal and zero-point expansion."]}, "run_times": {"this_property": ["HSE06 single point with band energies (60 atoms, 12 k-points, bands at 3 k-points): 27 s on 16 vCPUs (Intel Xeon).", "r²SCAN+rVV10 single point with independent-particle optics (60 atoms, 36 k-points, 261 bands, k·p interpolation between the k-points): 34 s on 16 vCPUs (Intel Xeon).", "r²SCAN+rVV10 single point with independent-particle optics (60 atoms, 36 k-points, 1 k-point for the optics, 85 empty bands): 24 s on 16 vCPUs (AMD EPYC).", "Together these used 23 vCPU-minutes."]}}